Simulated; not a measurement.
{"formula": "CdCO3", "space_group": "R-3c", "property": "the elastic constants, and the bulk, shear and Young's moduli", "method": {"name": "small strains, starting from the crystal as relaxed in r²SCAN+D4", "program": "our DFT code", "run_in": "r²SCAN+D4", "as_run": ["Our DFT code strained the relaxed crystal, in r²SCAN+D4."], "by_quantity": ["bulk modulus: r²SCAN+D4, Hill's mean"], "in_general": "The cell is strained slightly along each independent direction, its atoms are relaxed, and the elastic constants are read from the stresses, in the ground state's own method and magnetic order. The moduli are Hill's means for a dense polycrystal at 0 K. They say how a perfect crystal gives at first, and nothing of when it yields or breaks. Our DFT code, VASP or ABINIT gives the forces and stresses, and our own scripts fit the constants to them. Outside our DFT code they also relax the atoms, and they correct VASP's stress for its cutoff."}, "notes": ["Our DFT code strained the relaxed crystal, in r²SCAN+D4."], "structure": {"cell": {"a": 4.936, "c": 16.19}, "sites": [["Cd", "6b", 0, 0, 0], ["C", "6a", 0, 0, 0.25], ["O", "18e", 0.2604, 0, 0.25]], "relaxed_in": "r²SCAN+D4", "starting_structure": "a measured one from the Crystallography Open Database"}, "values": {"bulk_modulus_in_GPa": 109, "shear_modulus_in_GPa": 36, "Young's_modulus_in_GPa": 98}, "notes_on_the_results": {"notes": ["Elastic constants in GPa (atoms relaxed under strains of about 1%, x along a and y in the plane of a and b): C₁₁ = 198, C₁₂ = 104, C₁₃ = 84.2, C₃₃ = 109, C₄₄ = 37.4, C₁₄ = 16.8.", "A polycrystal, by Hill's mean: bulk modulus 109 GPa, shear modulus 36.4 GPa, Young's modulus 98.4 GPa, Poisson's ratio 0.35.", "A scan of these strained cells with the program dftd4 found no sharp step in D4."]}, "run_times": {"this_calculation": ["Our DFT code, r²SCAN+D4 relaxation in a fixed cell for the elastic constants, 4 runs (10 atoms, 196 k-points, 5 steps): 9 to 17 s each on 16 vCPUs, summing to 50 s.", "Our DFT code, r²SCAN+D4 relaxation in a fixed cell for the elastic constants (10 atoms, 196 k-points, 2 steps): 13 s on 4 vCPUs (AMD EPYC).", "dftd4, D4 dispersion coefficients under strain (10 atoms): 1 s on 4 vCPUs (Intel Xeon).", "Together these used 14 vCPU-minutes."]}}